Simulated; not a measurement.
{"formula": "Cs2HgI4", "space_group": "P2_1/m", "property": "surface energy and band edges", "of": {"face": "(1 0 -1)", "termination": "Cs, with I at 0.41 Å beneath it as cut"}, "method": {"name": "r²SCAN+rVV10 on a slab, with HSE06 for the band edges that are marked so", "program": "dft", "known_error": "In our tests on ten faces, ionisation energies were on average 0.4 eV off in HSE06 and 0.8 in r²SCAN, and up to 1.1 and 1.7 too low (MgO), and seven faces' affinities 0.3 and 0.4 eV off on average, and up to 0.9 and 1.2; the surface energy is untested."}, "notes": ["The cut breaks 8.8 Cs–I (3.84 to 4.06 Å) bonds per nm², for the two new faces together.", "The slab is bare and stoichiometric. A learned potential (PET-OMat) chose its cut and starting positions, from which r²SCAN+rVV10 relaxed it, with its middle held. A reconstruction may have been missed.", "The remaining notes are on the crystal's structure and ground state.", "A measured crystal that otherwise matches it is reported with a distortion to a lower symmetry, which the calculated one lacks.", "The gap of a halide in r²SCAN+rVV10 is typically 25 to 35% too narrow, by our tests.", "With spin–orbit coupling a gap in r²SCAN+rVV10 is usually too narrow, so it needn't be nearer the real one than the gap without."], "values": {"surface_energy_J_per_m2": 0.14, "ionisation_energy_eV": 5.34, "electron_affinity_eV": 3.11, "ionisation_energy_hse06_eV": 5.67, "electron_affinity_hse06_eV": 2.85, "gap_at_face_eV": 2.23, "tensile_surface_stress_averaged_over_directions_N_per_m": 0.0, "outer_atoms_move_out_from_slab_middle_A": {"Cs": -0.18}}, "structure": {"cell": {"a": 7.735, "b": 8.29, "c": 11.008, "beta": 110.67}, "sites": [["Cs", "2e", 0.1935, 0.25, 0.0357], ["Cs", "2e", 0.2991, 0.25, 0.5915], ["Hg", "2e", 0.8126, 0.25, 0.222], ["I", "2e", 0.5779, 0.25, 0.3635], ["I", "2e", 0.6376, 0.25, 0.9469], ["I", "4f", 0.0514, 0.5169, 0.2863]], "relaxed_in": "r²SCAN+rVV10", "starting_structure": "a calculated one from the Materials Project", "slab": {"atoms": 42, "thickness_A": 21.7, "surface_cell": {"a": 8.29, "b": 10.99, "gamma": 90.0}}}, "ground_state": {"method": "r²SCAN+rVV10", "program": "dft", "energy_above_hull_meV_per_atom": 0, "magnetic_order": "none"}, "notes_on_the_results": {"notes": ["The values leave out spin–orbit coupling, which takes the crystal's gap from 2.23 to 2.05 eV, and can move both band edges."]}, "run_times": {"this_property": ["The learned potential PET-OMat, first guess at the structure, which DFT may not use (14 atoms): 9 s on 4 vCPUs (Intel Xeon).", "The learned potential PET-OMat, screening and relaxations of candidate slabs, 3 runs (at most 128 atoms): from 50 s (1 face) to 7.2 min (14 faces) on 16 vCPUs (AMD EPYC), summing to 8.9 min.", "r²SCAN+rVV10 relaxation in a fixed cell, 6 runs (cell with vacuum): from 34 s (42 atoms, 4 k-points, 4 steps) to 74 s (42 atoms, 6 k-points, 11 steps) on 16 vCPUs (AMD EPYC), summing to 4.5 min.", "r²SCAN+rVV10 single point, 8 runs (cell with vacuum): from 16 s (28 atoms, 6 k-points) to 31 s (42 atoms, 6 k-points) on 16 vCPUs (AMD EPYC), summing to 2.8 min.", "r²SCAN+rVV10 single point, 4 runs: from 12 s (14 atoms, 18 k-points) to 28 s (28 atoms, 4 k-points, cell with vacuum) on 4 vCPUs (AMD EPYC), summing to 73 s.", "r²SCAN+rVV10 single point with band energies, 3 runs (42 atoms, cell with vacuum): from 56 s (6 k-points, bands at 14 k-points) to 67 s (9 k-points, bands at 16 k-points) on 16 vCPUs (AMD EPYC), summing to 3.1 min.", "r²SCAN+rVV10 single point with band energies, 2 runs (14 atoms, bands at 1 k-point): 11 s (12 k-points) and 13 s (18 k-points) on 4 vCPUs (AMD EPYC).", "HSE06 single point with band energies (14 atoms, 18 k-points, bands at 1 k-point): 19 s on 32 vCPUs (AMD EPYC).", "HSE06 single point, 3 runs (28 atoms, 4 k-points, cell with vacuum): 64 to 90 s each on 16 vCPUs (AMD EPYC), summing to 3.7 min.", "Together these used 6.4 vCPU-hours.", "These runs were for 3 cuts of its faces together."]}}